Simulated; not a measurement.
{"formula": "TmAuAl", "space_group": "Pnma", "property": "electric field gradients and quadrupole couplings", "method": {"name": "r²SCAN", "program": "our DFT code", "known_error": "These runs use's own PAW data, which differ from the ground state's."}, "notes": ["The gradients are for atoms at rest. Vzz is the tensor's principal value of largest size. A coupling is the size of eQVzz/h, for the isotope's tabulated quadrupole moment Q (Stone, IAEA, INDC(NDS)-0833, 2021).", "Spin–orbit coupling is left out, which can move the gradients at and beside Au. In our tests it moved some heavy elements' by next to nothing, and Bi's in Bi₂Se₃ by over half.", "In our tests on five metals of lanthanides with 4f in the core, each relaxed in both codes, our DFT code's and VASP's gradients at atoms other than the lanthanide and Pt differed by up to a quarter, and small ones and their asymmetries by more.", "Any hyperfine field from the 4f moments of Tm is left out.", "The remaining notes are on the crystal's structure and ground state.", "Tm is calculated as trivalent, with its 4f electrons held in the core, so their moment and levels are left out. Its PAW file is pslibrary's, regenerated with an added f projector that was set by agreement with VASP.", "The ground state's values with spin–orbit coupling are our DFT code's without it, plus the changes that VASP finds in r²SCAN, since our DFT code can't add it with our PAW files that hold 4f electrons in the core."], "caution": "Some of these results are doubtful; see the notes after them.", "values": {"sites": {"Tm": {"Vzz_1e21_V_per_m2": null}, "Au": {"Vzz_1e21_V_per_m2": 11.6, "asymmetry": 0.75, "Vzz_axis": "towards a neighbouring Al", "isotope": "197Au", "quadrupole_coupling_size_MHz": 154, "highest_NQR_line_MHz": 83.7}, "Al": {"Vzz_1e21_V_per_m2": 1.82, "asymmetry": 0.23, "isotope": "27Al", "quadrupole_coupling_size_MHz": 6.45, "highest_NQR_line_MHz": 1.91}}}, "structure": {"cell": {"a": 7.068, "b": 4.395, "c": 7.716}, "sites": [["Tm", "4c", 0.0086, 0.25, 0.1975], ["Au", "4c", 0.2834, 0.25, 0.9044], ["Al", "4c", 0.1721, 0.25, 0.5775]], "relaxed_in": "r²SCAN", "starting_structure": "a calculated one from the Materials Project"}, "ground_state": {"method": "r²SCAN", "program": "our DFT code", "energy_above_hull_meV_per_atom": 5, "magnetic_order_without_4f_moments": "none"}, "notes_on_the_results": {"notes": ["In 10²¹ V/m², Vzz comes out as +7.18 (asymmetry 0.48) at Tm. That isn't given as a value, since the 4f electrons are frozen as a round shell, which leaves out their own gradient.", "By Löwdin's projections in our DFT code, Au's d orbitals hold 9.49 electrons, and dxy + dx²−y² − (dxz + dyz)/2 − dz² is −0.02, with z along the axis of Vzz. These counts move charge from anions to cations, so they compare only between sites with like neighbours, and to about 0.03 electron. A positive imbalance makes Vzz more positive, but uneven p orbitals, which aren't counted, often outweigh it.", "The gradient at Au is less sure than the known error says. Those of linear gold(I) were 11 to 38% too small, and those of square-planar gold(III) up to 1.9 mm/s off, most of all where the measured one is near zero.", "At Al, a coarser mesh of k-points may change the gradient by up to a quarter, or by 0.04 × 10²¹ V/m² where it is small.", "The remaining notes are on the crystal's structure and ground state.", "The crystal lies 5 meV per atom above another structure of this formula, one built by analogy with a form of LuAuAl, in space group P-62m."]}, "run_times": {"this_property": ["Our DFT code, r²SCAN single point with electric field gradients (12 atoms, 792 k-points): 2.8 min on 4 vCPUs (Intel Xeon).", "Our DFT code, r²SCAN single point with electric field gradients on a coarser k-mesh as a check (12 atoms, 400 k-points): 44 s on 4 vCPUs (Intel Xeon).", "Our DFT code, r²SCAN single point (12 atoms, 400 k-points): 17 s on 16 vCPUs (AMD EPYC).", "Together these used 18 vCPU-minutes."]}}